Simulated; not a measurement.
{"formula": "CaSO4", "space_group": "Cmcm", "property": "point defect", "of": {"defect": "interstitial Cu"}, "method": {"name": "HSE06 supercell at one k-point, with the atoms held where r²SCAN left them after a search in PBEsol, and corrected for its size", "program": "VASP 6.6.1, with our DFT code for the band gap and the permittivities, and pydefect 0.10.1 for the correction", "known_error": "This sort of defect wasn't checked systematically, but donors' levels deeper than 0.1 eV were 0.3 eV from measured ones on average, and anion vacancies' 0.5 eV."}, "notes": ["Charges from +3 to −3 were calculated, in a supercell of 72 atoms whose images lie 9.9 Å apart. There, at one mean-value k-point, away from Γ, VASP relaxed 16 defect structures with PBEsol, and then, with r²SCAN, the best at each charge that the defect held. A relaxation stops, often at its first step in the second functional, once it is predicted to gain under 4 meV more in the first or 8 meV in the second, and that gain is counted. One that runs out of steps may have up to 50 meV left. The size correction (after Kumagai and Oba) uses a static permittivity of 5.8 to 7.3 by axis.", "VASP then ran HSE06 on six of the defect's structures and on the perfect cell, with the atoms held. Those are the states that were stable in r²SCAN or might become so, and the hybrid hasn't tested any other charge. The valence-band top is the perfect cell's highest level, moved by r²SCAN's step from its k-point to the true top, and the gap of 8.1 eV is HSE06's by our DFT code.", "The study in r²SCAN has these doubts. A charge more negative than −1 would be unusual for this defect, and isn't counted. Its last electrons may be trapped on the host's atoms beside it. Whether a charge more negative than −1 is stable isn't known, since that turns on an energy that this method can't give. The hybrid ran only on its structures, so a level beside a charge of −3 isn't settled here either.", "Where Cu has a partly filled d or f shell, its levels are less sure, since its structures and spins are r²SCAN's, and a hybrid too can misplace such a shell.", "Each charge's spin was chosen in PBEsol, at a k-point that splits degenerate levels, so a higher one may be the true one. Only its likeliest places were calculated, so a lower one may have been missed. Only the nearest neighbours are listed, so longer bonds may be left out.", "The remaining notes are on the crystal's structure and ground state.", "The gap in r²SCAN is typically 20 to 30% too narrow, by our tests."], "caution": "Some of these results are doubtful; see the notes after them.", "values": {"host_band_gap_eV": 8.09, "stable_charges": [2, 1, -1], "further_charges_may_be_stable": true, "transition_levels": [{"charges": "+2/+1", "above_valence_band_eV": 1.54, "below_conduction_band_eV": 6.55}, {"charges": "+1/-1", "above_valence_band_eV": 5.72, "below_conduction_band_eV": 2.37}]}, "structure": {"cell": {"a": 7.005, "b": 6.203, "c": 7.011}, "sites": [["Ca", "4c", 0, 0.1495, 0.25], ["S", "4c", 0, 0.6531, 0.25], ["O", "8f", 0, 0.2036, 0.5813], ["O", "8g", 0.1702, 0.512, 0.25]], "relaxed_in": "r²SCAN", "starting_structure": "a measured one from the Crystallography Open Database"}, "ground_state": {"method": "r²SCAN", "program": "our DFT code", "energy_above_hull_meV_per_atom": 0, "magnetic_order": "none"}, "notes_on_the_results": {"notes": ["As the Fermi level rises through the gap, the defect's charge seems to go from +2 to +1, then −1, then −3. (+2/+1) lies 1.54 eV above the valence-band top and 6.55 eV below the conduction-band bottom. (+1/−1) lies 5.72 eV above the valence-band top and 2.37 eV below the conduction-band bottom. It takes more than one electron at once (negative U), and there the charge 0 lies 0.69 eV higher. (−1/−3) isn't settled, and came out 6.12 eV above the valence-band top and 1.97 eV below the conduction-band bottom. It takes more than one electron at once (negative U), and there the charge −2 lies 0.54 eV higher.", "Counting from the valence-band top, the study from r²SCAN's energies, in the same gap, has (+2/+1) at 1.53 eV; (+1/−1) at 5.48 eV; (−1/−3) at 5.91 eV. Not all of that study's levels are settled.", "At a charge of +1, it has 4 O at 1.95 to 2.15 Å. At a charge of +2, with one unpaired electron and 74% of the atoms' spin on one Cu, it has 5 O at 1.92 to 2.22 Å. At a charge of −1, it has 2 O at 2.01 to 2.03 Å and 1 S at 2.10 Å, and one Ca atom has moved 0.7 Å towards it. At a charge of −3, it has 2 O at 1.84 to 2.13 Å and 1 S at 2.06 Å, and 2 O atoms have moved 1.0 to 1.3 Å off their sites.", "At a charge of −3, HSE06 leaves a force of 1.0 eV/Å, net of any in the perfect cell, on an atom, so that state might gain up to some tenths of an eV by relaxing.", "HSE06 often makes so wide a gap too narrow, by a few tenths of an eV or, in the widest, by over 2 eV, so levels may lie further from one edge or both than is given, and one just inside the true gap may be missed."]}, "run_times": {"this_property": ["Our DFT code, r²SCAN single point (12 atoms, 72 k-points): 7 s on 4 vCPUs (AMD EPYC).", "Our DFT code, HSE06 single point (12 atoms, 32 k-points): 12 s on 16 vCPUs (AMD EPYC).", "Our DFT code, r²SCAN single point with band energies (12 atoms, 108 k-points, bands at 4 k-points): 8 s on 4 vCPUs (AMD EPYC).", "Our DFT code, r²SCAN DFPT Γ-point phonons, permittivity and Born charges with their ground state (12 atoms, 72 k-points, further k-points of its own for the field's response): 16 s on 16 vCPUs (AMD EPYC).", "pydefect, finite-size charge corrections, 25 runs: 2 to 4 s each on 4 vCPUs, summing to 58 s.", "Its runs, timed or not, include those on the perfect crystal, and the semilocal search for the defect's structures."]}}